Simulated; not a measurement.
{"formula": "C18H16IS8", "space_group": "P-1", "property": "orbital make-up of the electronic states", "method": {"name": "r²SCAN+rVV10, with Löwdin's projections of the states", "program": "our DFT code", "known_error": "In our tests on 61 crystals, our DFT code and VASP agreed within 0.05 eV on a centre and 1 point on a share nine times in ten, but another choice of orbitals often changes a share by 10 to 60% of itself, and typically moves a centre by 0.1 eV, or by 0.3 for an early metal's d and 0.7 for a metal's p."}, "notes": ["Our DFT code projects the states on free atoms' orbitals, made orthogonal by Löwdin's method, and our own script averages over energy, so counts and shares are approximate.", "A shell's centre is the mean energy of the middle 80% of its filled states, over all its element's atoms, and its marks are the means around their 10% and 90% points. Its count includes its share of the bonds, so a formally empty shell has one too.", "Energies are from the Fermi level, and states are counted down to −12 eV, or −17 for C 2p, S 3p and I 5p. A shell may have gaps between its marks, so its centre is a mean and needn't be a level. Weight in a distant band can pull a mark far out, and the centre too.", "Densities of states are of both spins, and are converged to about 5%, except beside narrow peaks and in dips. Those at the Fermi level are averaged over about 0.1 eV, so beside a steep edge they take in its tail.", "The rest of the states lies in shells that aren't named, such as most elements' outer s, or in no orbital, as between the atoms.", "These states are calculated without spin–orbit coupling, which would split I 5p."], "values": {"filled_shells": {"C 2p": {"electrons_per_atom": 3.1, "centre_eV": null, "lower_mark_eV": null, "upper_mark_eV": -3.3}, "H 1s": {"electrons_per_atom": 0.7, "centre_eV": -6.9, "lower_mark_eV": -10.9, "upper_mark_eV": -3.9}, "S 3p": {"electrons_per_atom": 3.9, "centre_eV": null, "lower_mark_eV": null, "upper_mark_eV": -2.4}, "I 5p": {"electrons_per_atom": 5.7, "centre_eV": -1.58, "lower_mark_eV": -1.7, "upper_mark_eV": -1.5}}, "states_at_the_fermi_level_per_eV_per_atom": 0.11, "mean_states_per_eV_per_atom_in_ranges_from_the_fermi_level": {"−1.5 to 0 eV": 0.065, "−0.3 to 0 eV": 0.083, "0 to 0.3 eV": 0.08, "0 to 1.5 eV": 0.016}, "shares_at_the_fermi_level_percent": {"S 3p": 61, "C 2p": 36, "H 1s": 1, "the rest": 2}, "states_at_the_fermi_level_per_eV_per_atom_of_its_element": {"C 2p": 0.096, "H 1s": 0.004, "S 3p": 0.37, "I 5p": 0.009}}, "structure": {"cell": {"a": 6.308, "b": 7.231, "c": 12.479, "alpha": 76.57, "beta": 85.91, "gamma": 71.35}, "sites": [["C", "2i", 0.0727, 0.5635, 0.8093], ["C", "2i", 0.2115, 0.6199, 0.7128], ["C", "2i", 0.2439, 0.4827, 0.9059], ["C", "2i", 0.3557, 0.0891, 0.7541], ["C", "2i", 0.4011, 0.7289, 0.5322], ["C", "2i", 0.421, 0.5988, 0.7411], ["C", "2i", 0.4362, 0.9341, 0.2152], ["C", "2i", 0.448, 0.7996, 0.4243], ["C", "2i", 0.4622, 0.53, 0.8623], ["H", "2i", 0.0003, 0.4496, 0.7989], ["H", "2i", 0.0661, 0.3063, 0.1778], ["H", "2i", 0.1762, 0.5531, 0.9746], ["H", "2i", 0.2265, 0.0569, 0.8109], ["H", "2i", 0.2772, 0.3216, 0.9344], ["H", "2i", 0.3712, 0.9854, 0.1317], ["H", "2i", 0.3883, 0.6005, 0.1165], ["H", "2i", 0.4859, 0.6497, 0.8957], ["S", "2i", 0.1393, 0.7075, 0.5748], ["S", "2i", 0.2546, 0.8729, 0.3174], ["S", "2i", 0.2896, 0.179, 0.6165], ["S", "2i", 0.4, 0.3418, 0.3631], ["I", "1a", 0, 0, 0]], "relaxed_in": "r²SCAN+rVV10", "starting_structure": "a measured one from the Crystallography Open Database"}, "ground_state": {"method": "r²SCAN+rVV10", "program": "our DFT code", "energy_above_hull_meV_per_atom": 189, "magnetic_order": "none"}, "notes_on_the_results": {"notes": ["Part of C 2p lies far down, among the s bands, which pull its lower mark down to −13.4 eV, and can pull its centre too, which comes out at −7.07 eV, so neither is given as a value.", "Part of S 3p lies far down, among the s bands, which pull its lower mark down to −10.1 eV, and can pull its centre too, which comes out at −5.57 eV, so neither is given as a value.", "Within 1.5 eV of the Fermi level the density of states, per eV and atom and averaged over about 0.1 eV, is highest (0.44) at the lower end of that range. Unaveraged, it is under 0.002, as in a gap or a very light band, from about +0.28 to +1.68 eV.", "The remaining notes are on the crystal's structure and ground state.", "The ground state's Fermi level lies about 0.9 eV above a gap of about 0.6 eV, with 3 electrons between them for every 43 atoms, and about 0.3 eV below a gap of about 1.4 eV, with 1 hole between them for every 43 atoms."]}, "run_times": {"this_property": ["Our DFT code, r²SCAN+rVV10 single point with density of states (43 atoms, 108 k-points, 660-point k-mesh for the density of states): 2.7 min on 16 vCPUs (AMD EPYC)."]}}